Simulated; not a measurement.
{"series": "Core levels after a step on amorphous InGaZnO₄ with 6.9 OH per nm²: TiL₄ binds at O–H and loses L as HL", "what_changes": "the ligand L", "about": "These values are gathered from the members' own records, and the series may have further members that aren't given here. A pair of members is compared in the methods that have both. The methods disagree on it if two put it in opposite orders, each by more than any stated margin, and it's otherwise too close to tell if one is within that margin. Signs are counted likewise. A percentage is null where the mean size is within the margin. Agreement between methods doesn't show that they're right.", "quantities": [{"quantity": "Ti 2p3/2 binding energy from the clean face's vacuum level, in eV", "methods_and_checks": ["Plane-wave PAW DFT in VASP 6.6.1, as the difference of total energies with and without a core hole, corrected on a surface for the hole's periodic images. Each functional takes the same structure, which r²SCAN+rVV10 in our DFT code relaxed, mostly from a learned potential's proposal. Each element's binding energies are tied to one measured line, so the functionals' agreement on their size shows little, and it's their changes between members that test them. The runs have a frozen core, and on our test molecules r²SCAN's 2p shifts of Al, Si, P and S were on average 6 to 7% larger than all-electron PySCF's, by up to 0.6 eV, and some metals' were off by as large a share or more. A small shift whose initial- and final-state parts nearly cancel can be off by a larger one. A member with unlike atoms of an element gives the sort that its note names. Unless the quantity names an element, that atom can be of another element from one member to the next, as the one that binds comes first. Outside metals each face has its own zero, its vacuum level, so a change of binding energy between faces includes that of their potentials, and spectra wouldn't show it as it stands. Members can differ in their site and coverage, and their own records have the known errors."], "members": [{"member": "Cl", "note": "2p3/2 of Ti in Cl3Ti, bonded to 3 Cl, and to 2 O of the surface; its own record has a doubt; its sort is unchecked against measurements. Its energy was slow to settle, probably as electrons drifted into a level that the hole pulls down, so every functional's value may include some or all of that transfer. Its values, but for PBEsol's, are from a second start, which stops sooner, with less transfer of electrons, and where a transfer is real the first may be the better.", "HSE06": 462.87, "PBEsol": 462.23}, {"member": "NMe₂", "note": "2p3/2 of Ti in C6H18N3Ti, bonded to 3 N, and to 2 O of the surface; its own record has a doubt; its sort is unchecked against measurements", "r²SCAN": 461.04, "HSE06": 461.13, "PBEsol": 460.7}]}, {"quantity": "shift from the substrate's own line, of a surface atom that the species has changed, in eV", "methods_and_checks": ["Plane-wave PAW DFT in VASP 6.6.1, as the difference of total energies with and without a core hole, corrected on a surface for the hole's periodic images. Each functional takes the same structure, which r²SCAN+rVV10 in our DFT code relaxed, mostly from a learned potential's proposal. Each element's binding energies are tied to one measured line, so the functionals' agreement on their size shows little, and it's their changes between members that test them. The runs have a frozen core, and on our test molecules r²SCAN's 2p shifts of Al, Si, P and S were on average 6 to 7% larger than all-electron PySCF's, by up to 0.6 eV, and some metals' were off by as large a share or more. A small shift whose initial- and final-state parts nearly cancel can be off by a larger one. A member with unlike atoms of an element gives the sort that its note names. Unless the quantity names an element, that atom can be of another element from one member to the next, as the one that binds comes first. Outside metals each face has its own zero, its vacuum level, so a change of binding energy between faces includes that of their potentials, and spectra wouldn't show it as it stands. Members can differ in their site and coverage, and their own records have the known errors."], "members": [{"member": "Cl", "note": "1s of surface O bonded to Ga, and to Ti of the species; its own record has a doubt; its sort is unchecked against measurements", "r²SCAN": 1.3, "HSE06": 1.35, "PBEsol": 1.2}, {"member": "NMe₂", "note": "1s of surface O bonded to Ga and In, and to Ti of the species; its own record has a doubt; its sort is unchecked against measurements", "r²SCAN": 0.32, "HSE06": 0.35, "PBEsol": 0.3}], "agreement": {"margin": 0.1, "all methods": {"on_each_member's_sign": {"agree": 2, "disagree": 0}, "on_each_pair's_order": {"agree": 1, "disagree": 0}}, "HSE06 against r²SCAN": {"on_each_member's_sign": {"agree": 2, "disagree": 0}, "on_each_pair's_order": {"agree": 1, "disagree": 0}, "mean_difference": 0.04, "mean_absolute_difference_as_percent_of_the_mean_size": 4.9, "mean_absolute_difference_in_changes_between_members_as_percent_of_their_mean_size": 2.0}, "PBEsol against r²SCAN": {"on_each_member's_sign": {"agree": 2, "disagree": 0}, "on_each_pair's_order": {"agree": 1, "disagree": 0}, "mean_difference": -0.06, "mean_absolute_difference_as_percent_of_the_mean_size": 7.4, "mean_absolute_difference_in_changes_between_members_as_percent_of_their_mean_size": 8.2}}}]}